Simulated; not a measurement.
{"formula": "K2LaPuO4", "space_group": "P2/m", "property": "band gap", "method": {"name": "HSE06, without phonons or spin–orbit coupling", "program": "dft", "known_error": "We have no test on such magnets, and in our tests on four magnetic dioxides of actinides HSE06 missed the measured gap by 0.3 eV on average."}, "notes": ["Whether the gap is direct is judged in the zone of the magnetic cell, which is twice as large as the crystal's primitive cell and folds its bands.", "Spin–orbit coupling, which is left out, splits a partly filled f shell, and may change this gap markedly.", "The remaining notes are on the crystal's structure and ground state.", "A partly filled 5f shell has several states in r²SCAN, and a calculation can end in one that is up to 0.1 eV per atom above the lowest, with another gap and another ranking of the magnetic orders.", "r²SCAN puts the filled 5f levels of plutonium too high and the empty ones too low, so the real gap may be much wider than r²SCAN's, as it was by 1.5 to 2 eV in our tests of three dioxides.", "r²SCAN can choose the wrong magnetic order, or give one to a crystal that really has none."], "caution": "The crystal's structure or ground state is in some doubt; see the notes after the results.", "values": {"band_gap_eV": 2.64, "gap_type": "direct", "least_direct_gap_eV": 2.64, "band_gap_with_spin_orbit_eV": null}, "structure": {"cell": {"a": 6.307, "b": 3.671, "c": 6.552, "beta": 108.64}, "sites": [["K", "1a", 0, 0, 0], ["K", "1e", 0.5, 0.5, 0], ["La", "1f", 0, 0.5, 0.5], ["Pu", "1g", 0.5, 0, 0.5], ["O", "2m", 0.2374, 0, 0.6924], ["O", "2n", 0.277, 0.5, 0.3082]], "relaxed_in": "r²SCAN", "starting_structure": "a calculated one from the Alexandria database"}, "ground_state": {"method": "r²SCAN", "program": "dft", "energy_above_hull_meV_per_atom": 3, "band_gap_eV": 0.98, "band_gap_with_spin_orbit_eV": 0.81, "magnetic_order": "antiferromagnetic", "kind_of_order_is_decided_in_this_method": false}, "notes_on_the_results": {"notes": ["HSE06 with spin–orbit coupling isn't set up here for magnets. The change that the coupling makes in r²SCAN would leave a gap of 2.47 eV, but what it does to this partly filled shell there needn't hold in HSE06.", "The remaining notes are on the crystal's structure and ground state.", "The ground state's moments on plutonium are the spins alone, without the orbital moments that spin–orbit coupling brings. The real moments on plutonium, and their order, may be quite different, or they may vanish.", "The magnetic order is undecided, since the lowest states are too close to rank with confidence.", "The gap depends on the order: in r²SCAN and on the same k-points, another state, with a net moment of 5.0 μB per formula unit, has a gap that is 0.31 eV narrower."]}, "run_times": {"this_property": ["HSE06 single point with band energies, 2 runs (16 atoms, 3×3×3 k-mesh, bands at 5 k-points, spin-polarised): 5.5 to 7.6 min each on 16 vCPUs (Intel Xeon).", "PBEsol+U single point, 2 runs (16 atoms, 2×2×2 k-mesh, spin-polarised): 14 to 15 s each on 4 vCPUs (Intel Xeon).", "PBEsol+U search for the lowest filling of the orbitals (16 atoms, 2×2×2 k-mesh, spin-polarised, light settings): 35 s on 4 vCPUs (Intel Xeon).", "Together these used 3.6 vCPU-hours."]}}